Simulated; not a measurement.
{"series": "Knocking atoms off Si(111), with one F on each top Si atom, along the normal", "what_changes": "the kicked atoms", "about": "These values are gathered from the members' own records, and the series may have further members that aren't given here. A pair of members is compared in the methods that have both. The methods disagree on it if two put it in opposite orders, each by more than any stated margin, and it's otherwise too close to tell if one is within that margin. Signs are counted likewise. A percentage is null where the mean size is within the margin. Agreement between methods doesn't show that they're right.", "quantities": [{"quantity": "the least kick that takes it off, in eV", "methods_and_checks": ["Molecular dynamics in r²SCAN in VASP, on few k-points, with each threshold found to within 3%. Where surfaces are compared, each has one site, chosen for its few bonds to the host, and beside a foreign atom if any is. It needn't be the easiest site. A group's atoms all get the same velocity, and the threshold for a recoil of just one of them could be quite different. A sample was searched again in other functionals. Three thresholds in r²SCAN were checked against electron-beam damage. A threshold's largest part is the energy to free an atom, which was checked by 24 elements' cohesive energies, without zero-point or spin–orbit terms. In r²SCAN those are a mean of 0.36 eV (6%) off, and the differences between elements 0.51 eV (25%), of which 94% have the right sign. The three thresholds meet the marks that were set beforehand, but those differences miss theirs, of 20%, so a comparison between elemental solids is rough."], "members": [{"member": "F from atom 63, with 1 bond to Si", "r²SCAN": 6.66}, {"member": "Si from atom 36, with 4 bonds to Si", "r²SCAN": 12.7}, {"member": "SiF from atom 45, with 3 bonds to Si", "r²SCAN": 7.25}]}, {"quantity": "the frozen removal energy, in eV", "methods_and_checks": ["In VASP, on few k-points. The energy to take the kicked atoms far away with every atom frozen, theirs and the slab's, as single points on the r²SCAN structure. The slab and the free atoms are each neutral, and each the lowest that a few starting spins led to. The other methods start from r²SCAN's electronic states, and only rVV10 has long-range dispersion. Nothing relaxes, so it's more than a desorption energy. It can't be measured."], "members": [{"member": "F from atom 63, with 1 bond to Si", "r²SCAN": 5.72, "r²SCAN+rVV10": 5.77, "PBEsol": 6.1, "RPBE": 5.5, "HSE06": 5.6}, {"member": "Si from atom 36, with 4 bonds to Si", "r²SCAN": 9.08, "r²SCAN+rVV10": 9.23, "PBEsol": 9.0, "RPBE": 8.15, "HSE06": 9.32}, {"member": "SiF from atom 45, with 3 bonds to Si", "r²SCAN": 6.08, "r²SCAN+rVV10": 6.26, "PBEsol": 5.89, "RPBE": 5.19, "HSE06": 6.21}], "agreement": {"margin": 0.1, "all methods": {"on_each_member's_sign": {"agree": 3, "disagree": 0}, "on_each_pair's_order": {"agree": 2, "disagree": 1}}, "r²SCAN+rVV10 against r²SCAN": {"on_each_member's_sign": {"agree": 3, "disagree": 0}, "on_each_pair's_order": {"agree": 3, "disagree": 0}, "mean_difference": 0.127, "mean_absolute_difference_as_percent_of_the_mean_size": 1.8, "mean_absolute_difference_in_changes_between_members_as_percent_of_their_mean_size": 3.9}, "PBEsol against r²SCAN": {"on_each_member's_sign": {"agree": 3, "disagree": 0}, "on_each_pair's_order": {"agree": 2, "disagree": 1}, "mean_difference": 0.0367, "mean_absolute_difference_as_percent_of_the_mean_size": 3.1, "mean_absolute_difference_in_changes_between_members_as_percent_of_their_mean_size": 17.0}, "RPBE against r²SCAN": {"on_each_member's_sign": {"agree": 3, "disagree": 0}, "on_each_pair's_order": {"agree": 2, "disagree": 1}, "mean_difference": -0.68, "mean_absolute_difference_as_percent_of_the_mean_size": 9.8, "mean_absolute_difference_in_changes_between_members_as_percent_of_their_mean_size": 21.1}, "HSE06 against r²SCAN": {"on_each_member's_sign": {"agree": 3, "disagree": 0}, "on_each_pair's_order": {"agree": 3, "disagree": 0}, "mean_difference": 0.0833, "mean_absolute_difference_as_percent_of_the_mean_size": 2.3, "mean_absolute_difference_in_changes_between_members_as_percent_of_their_mean_size": 10.7}}}]}